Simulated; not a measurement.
{"title": "SOCl₂ breaking its S–Cl bond, on bare rutile TiO₂(110)", "sort": "an etchant's dissociation", "process": "chemical etching, by neutral molecules or atoms in a vacuum, with no ions, light or solvent", "equation": "the surface + SOCl₂(g) → Cl (on 1 Ti) + SOCl (on 1 O and 1 Ti)", "notation": "A star marks an atom that is bound to the rest of the solid, a dot a dangling bond, and (g) one molecule or atom in the gas.", "surface": "bare rutile TiO₂(110).", "molecules": ["SOCl₂, thionyl chloride"], "series": [{"series": "A molecule breaks one of its bonds on a bare surface (the surface: bare rutile TiO₂(110))", "what_changes": "the etchant", "here": "SOCl₂"}, {"series": "A molecule breaks one of its bonds on a bare surface (the etchant: SOCl₂)", "what_changes": "the surface and its site", "here": "bare rutile TiO₂(110)"}], "method": {"slab": "The slab was cut from the bulk crystal, with 3 trilayers, of which the lowest is held. Its back has split water, which stands in for the crystal below. For this record DFT relaxed all but the 54 held atoms of the slab's 126 (Ti₃₆H₁₂O₇₈), in a periodic cell of 10.97 by 10.97 Å at 72° (1.15 nm²) that is 27.5 Å high.", "dft": "Plane-wave PAW DFT, with a cutoff of 540 eV (around which the plane waves fade out), a 2×2 mesh of k-points shifted from Γ by 0.5 and 0.5 of a step, Gaussian smearing of 0.01 eV and a dipole correction. Each gas is one molecule in a box, at the same cutoff. Structures were converged on r²SCAN+rVV10's own forces, to 0.03 eV/Å unless a doubt says otherwise, by our optimiser, in which a learned potential only chooses the next point. Each energy is then a single point with a search for lower electronic states, magnetic ones included. The values in HSE06-D3(BJ), rev-vdW-DF2, RPBE and ωB97M-V are such single points on r²SCAN+rVV10's structures, and not those methods' own minima or saddles. RPBE has no dispersion term, so can put a state that dispersion binds, as it does a large adsorbed molecule, far too high.", "search": "Paths were searched with the potential PET-MAD (PET-MAD-S 1.6, learned from r²SCAN without spin), with D3(BJ) added. From 1 choice of reacting atoms it relaxed 143 poses with the bonds half made, tried to climb from 19 of them to saddles, and drove the bonds from 10 other starts, and found 15 paths, repeats included. 5 of the lowest paths were then tried in DFT. The record gives one that runs downhill from the gas if there is one, and otherwise the lowest, preferring those without side reactions. Each saddle has a negative curvature in DFT, and was followed down on both sides. A lower path, or another reaction altogether, may exist. Any barrier between the gas and the path's start wasn't searched for in DFT. Beside those counts, a second search from 31 new starts, with another learned potential, offered DFT two further paths. The path that is given came from it. The lowest product was sought from poses of the whole gas, and then by 428 relaxations in another learned potential, with the fragments set down at random sites or as in like cases' products. DFT relaxed 3 of the forms that those searches gave. The times that are listed leave out those searches' runs on the potentials.", "zero_point_terms": "They are harmonic, from the vibrations of 14 atoms at and around the reacting bonds, with all the others held.", "warnings": "The optimiser's points go through the program's interface for dynamics, which can warn of a trajectory's energy whenever the search jumps to an unrelated structure. A real change of electronic state at a given structure shows against its single point, and is then listed as a doubt."}, "known_errors": ["This sort of step hasn't been checked against measurements. Where 17 saddles from the same search were set against experiments, mostly for small molecules on silicon and metals, r²SCAN+rVV10's energy from the gas was off by 0.38 eV on average (70% of their mean size), and too low in 16.", "In a random 44 steps with a whole barrier, a harder search from another seed moved that by a mean 0.04 eV (3%), and lowered no highest saddle by over 0.05 eV, but in two it found only a barrier 0.3 or 0.5 eV (5 or 48%) higher. Of eight with a partial or stray path, it lowered one by 1.05 eV (75% of those barriers' mean). Of 11 with no barrier, it gave a saddle in one. ", "Energies are electronic ones, extrapolated to no smearing, with no zero-point, thermal or entropy terms and no spin–orbit coupling. They hold for this slab and coverage, and the slab's size wasn't varied for this case.", "The usual search tries only some starts, at nearby pairs of sites, so for a dissociation it can miss a much easier route, such as an attack from another side or by a farther atom."], "doubts": ["Some of these results are doubtful; see the notes after them."], "reacting_bonds": {"mechanism_searched": "One S–Cl bond parts. The halves were drawn towards open atoms of the surface, but are free to end anywhere, or to part further.", "site_and_mechanism": "with Cl drawn to Ti and S to O", "bonds_to_break": ["Cl129–S127"], "pairs_that_the_search_drew_together": ["Ti97–Cl129", "O121–S127"]}, "outcome": "One saddle was found on the path. The lowest product found with no other bond of the gas parted is another form of Cl (on 1 Ti) + SOCl (on 1 O and 1 Ti).", "values": [{"quantity": "barrier", "definition": "The energy of the saddle less that of the path's start.", "eV": {"r²SCAN+rVV10": 0.24, "HSE06-D3(BJ)": 0.33, "rev-vdW-DF2": 0.2, "RPBE": 0.46, "ωB97M-V": 0.5}, "agreement": "The slab's 4 methods with dispersion span 0.30 eV, or 125% of r²SCAN+rVV10's value.", "zero_point_term_to_add_eV": {"r²SCAN+rVV10": -0.02}}, {"quantity": "saddle's energy from the gas", "definition": "The energy of the saddle less that of the reactants apart. It's negative where the saddle lies below the gas's level.", "eV": {"r²SCAN+rVV10": -0.81, "HSE06-D3(BJ)": -0.77, "rev-vdW-DF2": -0.65, "RPBE": 0.74, "ωB97M-V": -0.6}, "agreement": "The slab's 4 methods with dispersion agree on the sign, and span 0.21 eV, or 26% of r²SCAN+rVV10's value. RPBE, without dispersion, has the opposite sign to r²SCAN+rVV10.", "zero_point_term_to_add_eV": {"r²SCAN+rVV10": 0.01}}, {"quantity": "reverse barrier", "definition": "The energy of the saddle less that of the path's end.", "eV": {"r²SCAN+rVV10": 1.32, "HSE06-D3(BJ)": 1.54, "rev-vdW-DF2": 1.08, "RPBE": 1.15, "ωB97M-V": 1.74}, "agreement": "The slab's 4 methods with dispersion span 0.66 eV, or 50% of r²SCAN+rVV10's value.", "zero_point_term_to_add_eV": {"r²SCAN+rVV10": -0.04}}, {"quantity": "largest rise", "definition": "Each method's own largest rise from one state to a later one, between the reactants and the products, among the states that it calculated. In r²SCAN+rVV10 it's from the path's start to the saddle.", "eV": {"r²SCAN+rVV10": 0.24, "HSE06-D3(BJ)": 0.33, "rev-vdW-DF2": 0.2, "RPBE": 0.74, "ωB97M-V": 0.5}, "agreement": "The slab's 4 methods with dispersion span 0.30 eV, or 125% of r²SCAN+rVV10's value.", "zero_point_term_to_add_eV": {"r²SCAN+rVV10": -0.02}}, {"quantity": "adsorption energy", "definition": "The energy of the path's start less that of the reactants apart. It's negative where the gas binds, before it reacts. Only places near the reacting sites were searched.", "eV": {"r²SCAN+rVV10": -1.04, "HSE06-D3(BJ)": -1.1, "rev-vdW-DF2": -0.84, "RPBE": 0.28, "ωB97M-V": -1.1}, "agreement": "The slab's 4 methods with dispersion agree on the sign, and span 0.26 eV, or 25% of r²SCAN+rVV10's value. RPBE, without dispersion, has the opposite sign to r²SCAN+rVV10.", "zero_point_term_to_add_eV": {"r²SCAN+rVV10": 0.03}}, {"quantity": "reaction energy", "definition": "The energy of the path's end less that of the reactants apart. It's negative where the step releases energy. The product is the minimum in which this path ends, and may not be the lowest.", "eV": {"r²SCAN+rVV10": -2.12, "HSE06-D3(BJ)": -2.31, "rev-vdW-DF2": -1.73, "RPBE": -0.41, "ωB97M-V": -2.34}, "agreement": "The slab's 4 methods with dispersion agree on the sign, and span 0.61 eV, or 29% of r²SCAN+rVV10's value. RPBE, without dispersion, has the same sign as r²SCAN+rVV10.", "zero_point_term_to_add_eV": {"r²SCAN+rVV10": 0.05}}, {"quantity": "reaction energy to the lowest product found", "definition": "The energy of the same bond's splitting, to the lowest product of a separate search over sites and conformers, which a learned potential proposed and DFT relaxed. No path to that product was calculated. This case's series take this value. In it S127 is bonded to O128, O121 and Cl130; Cl129 is bonded to Ti97.", "eV": {"r²SCAN+rVV10": -2.24, "HSE06-D3(BJ)": -2.39, "rev-vdW-DF2": -1.9, "RPBE": -0.7, "ωB97M-V": -2.36}, "agreement": "The slab's 4 methods with dispersion agree on the sign, and span 0.49 eV, or 22% of r²SCAN+rVV10's value. RPBE, without dispersion, has the same sign as r²SCAN+rVV10."}], "rate_constants": {"about": "log₁₀ of rates in s⁻¹ over one saddle at one site, by harmonic transition-state theory. Each takes its method's energies, and r²SCAN+rVV10's quantum vibrations of the atoms that the zero-point terms cover, with those under 50 cm⁻¹ raised to that. The spread is that of the methods with dispersion. It isn't the whole error, since tunnelling, other paths, anharmonic motion and the other atoms' entropy are left out. None is given where a barrier is too low for the theory, or from a molecule that the method binds by under 3kT. They haven't been checked against measurements, and aren't rates of growth or etching.", "tables": [{"of": "From the gas over the saddle. It's for a free site and an ideal gas at 1 Torr, and holds while adsorbed molecules mostly desorb again. None is given where they would mostly fill the site.", "rates": [{"celsius": 600, "log10_per_second": {"r²SCAN+rVV10": 4.3, "HSE06-D3(BJ)": 4.0, "rev-vdW-DF2": 3.3, "RPBE": -4.7, "ωB97M-V": 3.1}, "spread_in_decades": 1.2}]}, {"of": "From the path's start over the saddle. The molecule can desorb instead, so this doesn't rank gases by how readily they react.", "rates": [{"celsius": 25, "log10_per_second": {"r²SCAN+rVV10": 8.4, "HSE06-D3(BJ)": 6.7, "rev-vdW-DF2": 9.0, "RPBE": null, "ωB97M-V": 4.0}, "spread_in_decades": 5.0}, {"celsius": 250, "log10_per_second": {"r²SCAN+rVV10": 10.0, "HSE06-D3(BJ)": 9.0, "rev-vdW-DF2": 10.3, "RPBE": null, "ωB97M-V": 7.5}, "spread_in_decades": 2.8}, {"celsius": 600, "log10_per_second": {"r²SCAN+rVV10": 10.8, "HSE06-D3(BJ)": 10.3, "rev-vdW-DF2": 11.1, "RPBE": null, "ωB97M-V": 9.4}, "spread_in_decades": 1.7}]}, {"of": "Backwards from the path's end over the saddle.", "rates": [{"celsius": 25, "log10_per_second": {"r²SCAN+rVV10": -9.1, "HSE06-D3(BJ)": -12.9, "rev-vdW-DF2": -5.2, "RPBE": -6.4, "ωB97M-V": -16.3}, "spread_in_decades": 11.1}, {"celsius": 250, "log10_per_second": {"r²SCAN+rVV10": 0.3, "HSE06-D3(BJ)": -1.9, "rev-vdW-DF2": 2.5, "RPBE": 1.8, "ωB97M-V": -3.8}, "spread_in_decades": 6.3}, {"celsius": 600, "log10_per_second": {"r²SCAN+rVV10": 5.3, "HSE06-D3(BJ)": 4.0, "rev-vdW-DF2": 6.7, "RPBE": 6.2, "ωB97M-V": 2.9}, "spread_in_decades": 3.8}]}]}, "states": {"about": "All of these are r²SCAN+rVV10's, unless a key names another method. An atom's number is its place in the cell, and a bonded neighbour is any atom within about 1.3 times the sum of the covalent radii, which at a saddle can be a mere contact. Energies count from the surface before the step, with any arriving gas far away. An imaginary wavenumber is from DFT's curvature along a direction that the optimiser's model gave, so its size is a lower limit. A slab's gap and edges are those of the whole thin slab at its k-points, surface states and underside included, so they aren't the material's own. Those points omit Γ, so they can overstate even the slab's gap, and serve only to compare states. Where a molecule has no bound empty level, its LUMO is a state of its box. The dipole is the whole cell's, and is positive where its positive end is on top.", "in_order": [{"state": "the surface before the step", "is": "a minimum", "bonded_neighbours_Å": {"Ti97": "O85 1.80, O109 1.94, O118 1.94, O114 1.94, O117 1.94", "O121": "Ti108 1.82, Ti103 1.82"}, "bader_charges_e": {"Ti97": 2.33, "O121": -1.04}, "gap_eV": {"r²SCAN+rVV10": 2.38, "HSE06-D3(BJ)": 3.51}, "band_edges_from_the_vacuum_eV": {"r²SCAN+rVV10": {"highest_filled": -7.6, "lowest_empty": -5.22}, "HSE06-D3(BJ)": {"highest_filled": -8.33, "lowest_empty": -4.82}}, "dipole_e_Å": -0.52}, {"state": "the arriving gas", "is": "a molecule of SOCl₂", "lengths_Å": {"Cl129–S127": 2.09}, "bonded_neighbours_Å": {"S127": "O128 1.44, Cl129 2.09, Cl130 2.09", "Cl129": "S127 2.09"}, "bader_charges_e": {"S127": 1.76, "Cl129": -0.27}, "homo_lumo_gap_eV": {"r²SCAN+rVV10": 4.43, "HSE06-D3(BJ)": 5.38}}, {"state": "the path's start", "is": "a minimum", "energy_eV": -1.04, "lengths_Å": {"Cl129–S127": 2.14, "Ti97–Cl129": 2.85, "O121–S127": 3.3}, "bonded_neighbours_Å": {"Ti97": "O85 1.82, O114 1.93, O117 1.94, O118 1.94, O109 1.95, Cl129 2.85", "O121": "Ti108 1.82, Ti103 1.83", "S127": "O128 1.46, Cl130 2.05, Cl129 2.14", "Cl129": "S127 2.14, Ti97 2.85"}, "bader_charges_e": {"Ti97": 2.33, "O121": -1.06, "S127": 1.78, "Cl129": -0.28, "sum over the atoms from the gas": 0.02}, "gap_eV": {"r²SCAN+rVV10": 2.38, "HSE06-D3(BJ)": 3.51}, "dipole_e_Å": -0.13, "other_bonds_since_the_reactants": "Ti102–O128 formed"}, {"state": "the saddle", "is": "a saddle", "energy_eV": -0.81, "lengths_Å": {"Cl129–S127": 2.46, "Ti97–Cl129": 2.55, "O121–S127": 2.93}, "imaginary_wavenumber_per_cm": 162, "bonded_neighbours_Å": {"Ti97": "O85 1.92, O114 1.93, O109 1.94, O118 1.95, O117 1.96, Cl129 2.55", "O121": "Ti108 1.81, Ti103 1.84", "S127": "O128 1.47, Cl130 2.04, Cl129 2.46", "Cl129": "S127 2.46, Ti97 2.55"}, "bader_charges_e": {"Ti97": 2.34, "O121": -1.05, "S127": 1.82, "Cl129": -0.46, "sum over the atoms from the gas": -0.13}, "gap_eV": {"r²SCAN+rVV10": 2.39, "HSE06-D3(BJ)": 3.53}, "dipole_e_Å": -0.4, "other_bonds_since_the_reactants": "Ti102–O128 formed"}, {"state": "the path's end", "is": "a minimum", "energy_eV": -2.12, "lengths_Å": {"Cl129–S127": 3.41, "Ti97–Cl129": 2.23, "O121–S127": 3.29}, "bonded_neighbours_Å": {"Ti97": "O118 1.94, O114 1.96, O109 1.96, O117 1.96, O85 2.20, Cl129 2.23", "O121": "Ti108 1.80, Ti103 1.85", "S127": "O128 1.50, O126 1.55, Cl130 2.08", "Cl129": "Ti97 2.23"}, "bader_charges_e": {"Ti97": 2.31, "O121": -1.04, "S127": 2.22, "Cl129": -0.53, "sum over the atoms from the gas": 0.12}, "gap_eV": {"r²SCAN+rVV10": 2.39, "HSE06-D3(BJ)": 3.54}, "dipole_e_Å": -0.64, "other_bonds_since_the_reactants": "Ti102–O128 and O126–S127 formed, and O85–Ti97, Ti107–O126 and Ti108–O126 parted"}]}, "structures": {"about": "Positions in Å of the reacting groups and the atoms that hold them, with the vacuum along +z. The minima and saddles are r²SCAN+rVV10's. The slab is periodic in its plane, so two bonded atoms may be printed a cell apart.", "the path's start": "O85 3.33 10.46 12.86; Ti97 3.34 10.45 14.67; Ti102 0.95 8.68 14.71; Ti103 2.61 13.94 15.01; Ti108 0.22 12.22 14.97; O109 3.81 12.32 14.93; O114 1.43 10.58 14.94; O117 2.87 8.58 14.89; O118 5.26 10.35 14.95; O121 1.42 13.04 16.07; O126 -0.94 11.29 16.07; S127 1.21 10.12 17.61; O128 0.91 8.83 17.01; Cl129 3.34 10.31 17.52; Cl130 1.04 9.81 19.62", "the saddle": "O85 3.34 10.46 12.88; Ti97 3.33 10.48 14.79; Ti102 0.95 8.68 14.70; Ti103 2.62 13.97 15.00; Ti108 0.23 12.30 14.86; O109 3.82 12.35 14.89; O114 1.41 10.61 14.85; O117 2.84 8.58 14.88; O118 5.27 10.36 14.93; O121 1.41 13.05 16.03; O126 -0.87 11.24 16.10; S127 0.81 10.44 17.23; O128 0.65 9.02 16.89; Cl129 3.27 10.44 17.34; Cl130 0.18 10.51 19.17", "the path's end": "O85 3.35 10.46 12.85; Ti97 3.34 10.48 15.05; Ti102 0.93 8.75 14.78; Ti103 2.64 13.99 15.02; Ti108 0.35 12.31 14.75; O109 3.82 12.37 14.87; O114 1.41 10.64 14.76; O117 2.82 8.59 14.92; O118 5.27 10.35 14.89; O121 1.41 13.03 16.02; O126 -0.83 11.13 16.25; S127 -0.04 10.41 17.37; O128 0.54 9.15 16.81; Cl129 3.36 10.56 17.28; Cl130 -1.57 9.68 18.58"}, "notes_on_the_results": {"doubts": ["Binding on this face swings with the number of layers. On the bare slab, split water is bound about 0.1 eV (8%) more strongly than the mean for six and seven layers, and NH₃ within 2% of it. The slab's highest filled level lies in its lower half, about 0.3 eV inside the upper half's gap."]}, "run_times": ["search for the step's paths with the learned potential PET-MAD and D3(BJ) (130 atoms): 2,115 s on 16 vCPUs (AMD EPYC).", "starts for a second search with the learned potential PET-MAD and D3(BJ) (130 atoms): 255 s on 8 vCPUs (Intel Xeon).", "searches for saddles and their ends with a learned potential, and not DFT (130 atoms): 45 s on one shared H100.", "single points on a second search's paths with the learned potential PET-MAD and D3(BJ) (130 atoms): 137 s on 4 vCPUs (AMD EPYC).", "r²SCAN+rVV10 relaxation, with the learned potential PET-MAD choosing the steps, 7 runs (126 to 130 atoms): 122 to 278 s each on 16 vCPUs (AMD EPYC 9755, Intel Xeon, Intel Xeon 6975P-C).", "r²SCAN+rVV10 single point, with a search for lower electronic states, 10 runs (126 to 130 atoms): 219 to 794 s each on 16 vCPUs (AMD EPYC, AMD EPYC 9755, Intel Xeon, Intel Xeon Platinum 8488C).", "r²SCAN+rVV10 relaxation of a molecule in the DFT code, with the learned potential PET-MAD choosing the steps (4 atoms): 26 s on 8 vCPUs (AMD EPYC).", "r²SCAN+rVV10 single point of a molecule in the DFT code, with a search for lower electronic states (4 atoms): 29 s on 8 vCPUs (AMD EPYC).", "r²SCAN+rVV10 search for saddles and their ends in the DFT code, with the learned potential PET-MAD choosing the steps (130 atoms): 1,806 s on 16 vCPUs (AMD EPYC).", "rev-vdW-DF2 single point, with a search for lower electronic states, 2 runs (126 to 130 atoms): 99 to 178 s each on 16 vCPUs (AMD EPYC, Intel Xeon 6975P-C).", "RPBE single point, with a search for lower electronic states, 2 runs (126 to 130 atoms): 140 to 262 s each on 16 vCPUs (Intel Xeon, Intel Xeon 6975P-C).", "HSE06-D3(BJ) single point, with a search for lower electronic states (130 atoms): 34 s on one H100.", "ωB97M-V single point, with a search for lower electronic states, 2 runs (126 to 130 atoms): 74 to 92 s each on one H100.", "rev-vdW-DF2 single point of a molecule in the DFT code, with a search for lower electronic states (4 atoms): 25 s on 8 vCPUs (AMD EPYC).", "RPBE single point of a molecule in the DFT code, with a search for lower electronic states (4 atoms): 14 s on 8 vCPUs (AMD EPYC).", "HSE06-D3(BJ) single point of a molecule in the DFT code, with a search for lower electronic states (4 atoms): 24 s on 8 vCPUs (AMD EPYC).", "ωB97M-V single point of a molecule in the DFT code, with a search for lower electronic states (4 atoms): 51 s on 8 vCPUs (AMD EPYC).", "HSE06-D3(BJ) single point, with a search for lower electronic states (126 atoms): 1,285 s on 16 vCPUs (AMD EPYC).", "a run of the DFT code that needed more memory, 2 runs (126 to 130 atoms): 1,262 to 2,034 s each on 16 vCPUs (Intel Xeon).", "rev-vdW-DF2 single points on 3 structures in the DFT code, with a search for lower electronic states (130 atoms): 397 s on 16 vCPUs (AMD EPYC).", "RPBE single points on 3 structures in the DFT code, with a search for lower electronic states (130 atoms): 439 s on 16 vCPUs (Intel Xeon).", "HSE06-D3(BJ) single points on 3 structures in the DFT code, with a search for lower electronic states (130 atoms): 4,009 s on 16 vCPUs (AMD EPYC).", "ωB97M-V single points on 3 structures in the DFT code, with a search for lower electronic states (130 atoms): 259 s on one H100.", "r²SCAN+rVV10 force constants by finite differences in the DFT code, 4 runs (126 to 130 atoms): 2,397 to 3,259 s each on 16 vCPUs (AMD EPYC 9755).", "r²SCAN+rVV10 force constants by finite differences in the DFT code (4 atoms): 85 s on 8 vCPUs (AMD EPYC)."]}